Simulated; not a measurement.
{"formula": "Ba2AgAu4Sn3", "space_group": "P-4m2", "property": "Mössbauer parameters", "of": {"nucleus": "119Sn"}, "method": {"name": "r²SCAN", "program": "dft", "known_error": "In our tests its isomer shifts missed 27 measured ones by 0.12 mm/s on average, and its splittings were typically a quarter off, and too large for tin(II)."}, "notes": ["The parameters are for atoms at rest. Velocities are for the γ ray of 23.87 keV. The splitting has the sign of eQVzz, for the excited level's tabulated quadrupole moment Q of −132 mb (Stone, IAEA, INDC(NDS)-0833, 2021). A site's number counts its element's sites in the structure's order.", "The isomer shift is against CaSnO₃ or SnO₂, from the density at the nucleus by a straight line that is fitted to the measured shifts of 27 sites. How well it ranks similar crystals hasn't been tested.", "Spin–orbit coupling is left out, which can move the gradients at and beside Au and Sn. In our tests it moved some heavy elements' by next to nothing, and Bi's in Bi₂Se₃ by over half."], "values": {"sites": {"Sn1": {"isomer_shift_mm_per_s": 1.99, "quadrupole_splitting_mm_per_s": 0.3, "Vzz_1e21_V_per_m2": -3.66, "asymmetry": 0, "Vzz_axis": "along c"}, "Sn2": {"isomer_shift_mm_per_s": 1.96, "quadrupole_splitting_mm_per_s": 0.15, "Vzz_1e21_V_per_m2": -1.63, "asymmetry": 0.78, "Vzz_axis": "at right angles to c"}}, "mean_isomer_shift_mm_per_s": 1.97}, "structure": {"cell": {"a": 4.853, "c": 10.961}, "sites": [["Ba", "2g", 0, 0.5, 0.25], ["Ag", "1a", 0, 0, 0], ["Au", "1c", 0.5, 0.5, 0.5], ["Au", "1d", 0, 0, 0.5], ["Au", "2g", 0, 0.5, 0.8743], ["Sn", "1b", 0.5, 0.5, 0], ["Sn", "2g", 0, 0.5, 0.6251]], "relaxed_in": "r²SCAN", "starting_structure": "a calculated one from the Alexandria database"}, "ground_state": {"method": "r²SCAN", "program": "dft", "energy_above_hull_meV_per_atom": 4, "magnetic_order": "none"}, "notes_on_the_results": {"notes": ["At Sn2, a coarser mesh of k-points changes the quadrupole splitting by 0.01 mm/s.", "By Löwdin's projections, Sn1's valence shell holds 1.53 s and 3.08 p electrons, of which the p orbital along the axis of Vzz holds 1.01 electrons, and the two across it 1.04 each on average; Sn2's valence shell holds 1.52 s and 2.98 p electrons, of which the p orbital along the axis of Vzz holds 1.02 electrons, and the two across it 0.98 each on average. These counts move charge from anions to cations, so they compare only between sites with like neighbours, and to about 0.03 electron. In our tests an imbalance of under 0.2 electron followed the gradient poorly. In a few test crystals an s electron was worth about +3.6 mm/s of shift, and a p electron −0.4."]}, "run_times": {"this_property": ["r²SCAN single point with electric field gradients, 2 runs (10 atoms): 20 s (726 k-points) and 33 s (1,568 k-points) on 16 vCPUs (AMD EPYC).", "r²SCAN single point (10 atoms, 384 k-points): 58 s on 4 vCPUs (AMD EPYC).", "Together these used 18 vCPU-minutes."]}}